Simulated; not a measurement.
{"formula": "CrIrSbO6", "space_group": "P4_2nm", "property": "orbital make-up of the electronic states", "method": {"name": "r²SCAN+U (U = 1 eV on Cr), with Löwdin's projections of the states", "program": "our DFT code", "known_error": "In our tests on eleven compounds of Cr to Ni, VASP's U, which acts on other orbitals than our DFT code's, gave the d states 1 to 9 points more of the valence edge, in one made the lowest empty state another band's, and moved the d states' centre up by up to 0.4 eV and the anion's p down by up to 0.6 in the five where those were compared, while another choice of orbitals often changes a share by 10 to 60% of itself."}, "notes": ["Our DFT code projects the states on free atoms' orbitals, made orthogonal by Löwdin's method, and our own script averages over energy, so counts and shares are approximate.", "A shell's centre is the mean energy of the middle 80% of its filled states, over all its element's atoms, and its marks are the means around their 10% and 90% points. Its count includes its share of the bonds, so a formally empty shell has one too.", "What a shell has below the lowest energy that is counted, as in the 2s bands of N, O and F, is left out, so its count can be short.", "Energies are from the valence-band top, and states are counted down to −12 eV, or −17 for Sb 5s. A shell may have gaps between its marks, so its centre is a mean and needn't be a level. Weight in a distant band can pull a mark far out, and the centre too.", "The U lowers the filled states of the shell that it acts on and raises the empty ones, so these figures depend on its size.", "The shares of the highest filled and the lowest empty state are means over any states that are degenerate with them. Those within 0.3 eV can differ, since a flatter band nearby can outweigh that state.", "The rest of the states lies in shells that aren't named, such as most elements' outer s, or in no orbital, as between the atoms. Most metals' empty p shells aren't projected on, so their neighbours' counts and shares take in part of that weight.", "These states are calculated without spin–orbit coupling, which would split Ir 5d and Sb 5p.", "The remaining notes are on the crystal's structure and ground state.", "The magnetic orders were compared without spin–orbit coupling, which is strong on Ir, and can change which is lowest.", "r²SCAN+U can choose the wrong magnetic order, or give one to a crystal that really has none."], "caution": "The crystal's structure or ground state is in some doubt; see the notes after the results.", "values": {"filled_shells": {"Cr 3d": {"electrons_per_atom": 4.0, "centre_eV": -3.18, "lower_mark_eV": -6.6, "upper_mark_eV": -1.2}, "Ir 5d": {"electrons_per_atom": 6.7, "centre_eV": -3.57, "lower_mark_eV": -7.5, "upper_mark_eV": -0.6}, "Sb 5s": {"electrons_per_atom": 0.7, "centre_eV": -9.63, "lower_mark_eV": -10.5, "upper_mark_eV": -3.6}, "Sb 5p": {"electrons_per_atom": 1.0, "centre_eV": -6.71, "lower_mark_eV": -8.2, "upper_mark_eV": -3.1}, "O 2p": {"electrons_per_atom": 5.0, "centre_eV": -4.75, "lower_mark_eV": -7.8, "upper_mark_eV": -2.1}}, "shares_within_0.3_eV_of_the_valence_band_top_percent": {"Ir 5d": 48, "O 2p": 40, "Cr 3d": 8, "Sb 5p": 1, "Sb 5s": 1, "the rest": 2}, "shares_within_0.3_eV_of_the_conduction_band_bottom_percent": {"Ir 5d": 56, "O 2p": 37, "Cr 3d": 5, "Sb 5p": 1, "the rest": 2}, "shares_of_the_highest_filled_state_percent": {"Ir 5d": 48, "O 2p": 44, "Cr 3d": 7, "the rest": 1}, "shares_of_the_lowest_empty_state_percent": {"Ir 5d": 57, "O 2p": 33, "Cr 3d": 5, "Sb 5p": 2, "the rest": 3}, "other_spins_edge_below_the_valence_band_top_eV": 0.3, "other_spins_edge_above_the_conduction_band_bottom_eV": 1.35, "top_and_bottom_have_opposite_spins": false}, "structure": {"cell": {"a": 4.565, "c": 9.314}, "sites": [["Cr", "2a", 0, 0, 0], ["Ir", "2a", 0, 0, 0.3341], ["Sb", "2a", 0, 0, 0.6671], ["O", "4c", 0.1926, 0.1926, 0.1642], ["O", "4c", 0.1951, 0.1951, 0.5014], ["O", "4c", 0.1948, 0.1948, 0.8353]], "relaxed_in": "r²SCAN+U (U = 1 eV on Cr)", "starting_structure": "a calculated one from the Alexandria database"}, "ground_state": {"method": "r²SCAN+U", "program": "our DFT code", "energy_above_hull_meV_per_atom": 35, "magnetic_order": "ferrimagnetic"}, "notes_on_the_results": {"notes": ["The remaining notes are on the crystal's structure and ground state.", "The electrons with a U may settle in several states, and this is the lowest that a search found in this cell.", "The crystal has moments on Ir, which has no U, and in our tests on such compounds the gap in r²SCAN+U was typically a third of HSE06's."]}, "run_times": {"this_property": ["Our DFT code, r²SCAN+U single point with density of states (18 atoms, 196 k-points, 864-point k-mesh for the density of states, spin-polarised): 2.9 min on 16 vCPUs (Intel Xeon)."]}}